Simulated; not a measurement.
{"formula": "CsRbNiCl4", "space_group": "P2_1/m", "property": "relaxed structure and formation energy", "method": {"name": "r²SCAN+U+rVV10 (U = 2.4 eV on Ni)", "program": "dft", "known_error": "On oxides and halides with a U in our tests, it missed measured formation enthalpies by 0.03 eV per atom and volumes by 2% on average. Its competing phases and elements may have used any of our builds. Put on one zero, their energies agreed within 0.13 meV per atom in nine of ten, but about one magnetic run in fifty ended in another state."}, "notes": ["A learned potential took the relaxation's first steps, and DFT finished it. No distortion of lower symmetry was looked for, except any that an order of spins or orbitals brings, so the crystal may be unstable against one.", "The hull is built from a list of measured and predicted phases of these elements, in the same method. Most of those were relaxed by a learned potential and then loosely by DFT, which in a few left the potential's cell as it was.", "The energies of the metals with a U, and of O₂, F₂ and Cl₂, each have a shift that is fitted to measured formation enthalpies.", "A label such as Cl1 counts that element's sites, in the structure's order.", "The formation energy is relative to bcc Cs, bcc Rb, Ni's fitted energy and Cl₂'s fitted energy.", "Our list of phases has no other structure of this formula, so none was compared.", "Its gap is called direct or indirect in the zone of the magnetic cell, which is twice as large as the crystal's primitive cell and folds its bands.", "In our tests on five chlorides and bromides, the gap in r²SCAN with a U was up to 1.5 eV too narrow.", "r²SCAN+U+rVV10 can choose the wrong magnetic order, or give one to a crystal that really has none."], "caution": "Some of these results are doubtful; see the notes after them.", "values": {"formation_energy_eV_per_atom": -1.72, "energy_above_hull_meV_per_atom": 67, "band_gap_eV": 2.93, "gap_is_direct": true, "least_direct_gap_eV": 2.93, "density_g_per_cm3": 3.29, "volume_Å3_per_atom": 30.19, "magnetic_order": "antiferromagnetic", "kind_of_order_is_decided_in_this_method": true, "net_moment_μB_per_formula_unit": 0.0, "dimensions_of_bonding": 3, "is_polar": false, "nearest_neighbours_Å": {"Ni–Cl": 2.25, "Rb–Cl": 3.29, "Cs–Cl": 3.49}, "neighbours": {"Cs": "11 Cl (8 at 3.49 to 3.69 and 3 at 4.13 to 4.18 Å) and 1 Ni at 3.94 Å", "Rb": "9 Cl at 3.29 to 3.67 Å and 2 Ni at 3.59 and 3.66 Å", "Ni": "4 Cl (3 at 2.25 and 1 at 2.28 Å) [NiCl₄ tetrahedron, angles 104 to 126°]", "Cl1": "1 Ni at 2.28 Å, 4 Rb (1 at 3.29, 1 at 3.32 and 2 at 3.67 Å) and 1 Cs at 3.49 Å", "Cl2": "1 Ni at 2.25 Å, 1 Rb at 3.34 Å and 3 Cs (2 at 3.57 and 1 at 3.60 Å)", "Cl3": "1 Ni at 2.25 Å, 2 Rb at 3.30 and 3.38 Å and 3 Cs (1 at 3.53, 1 at 3.69 and 1 at 4.13 Å)"}, "lowest_mixture_of_other_formulas": [{"formula": "CsNiCl3", "space_group": "P6_3/mmc", "share_of_atoms": 0.714, "formation_energy_eV_per_atom": -1.611, "structure_is_from": "the Materials Project"}, {"formula": "RbCl", "space_group": "Pm-3m", "share_of_atoms": 0.286, "formation_energy_eV_per_atom": -2.226, "structure_is_from": "the Materials Project"}], "energy_above_that_mixture_meV_per_atom": 67}, "structure": {"cell": {"a": 6.478, "b": 7.076, "c": 9.545, "beta": 104.98}, "sites": [["Cs", "2e", 0.2343, 0.25, 0.4078], ["Rb", "2e", 0.6629, 0.25, 0.9657], ["Ni", "2e", 0.1018, 0.25, 0.7885], ["Cl", "2e", 0.1871, 0.25, 0.0357], ["Cl", "2e", 0.7695, 0.25, 0.6411], ["Cl", "4f", 0.2781, -0.002, 0.7338]], "relaxed_in": "r²SCAN+U+rVV10 (U = 2.4 eV on Ni)", "before_relaxation": {"source": "a calculated one from the Alexandria database", "space_group": "P2_1/m", "cell": {"a": 6.888, "b": 7.351, "c": 9.868, "beta": 109.17}, "sites": [["Cs", "2e", 0.2169, 0.25, 0.4199], ["Rb", "2e", 0.6592, 0.25, 0.9599], ["Ni", "2e", 0.0823, 0.25, 0.8003], ["Cl", "2e", 0.1974, 0.25, 0.0425], ["Cl", "2e", 0.7609, 0.25, 0.6427], ["Cl", "4f", 0.2429, 0.0095, 0.7443]]}}, "notes_on_the_results": {"notes": ["The RbCl in the mixture lies 5 meV per atom below its usual form, which is in space group Fm-3m (COD 9009736).", "Occupations of the d shells' natural orbitals, out of 1 for each spin, with U = 2.4 eV on Ni: Ni, majority 1.00 × 4, 0.99 and minority 1.00 × 2, 0.99, 0.16, 0.15.", "The electrons with a U may settle in several states, and this is the lowest that a search found in this cell."]}, "run_times": {"relaxation_and_ground_state": ["The learned potential PET-OMat, first guess at the structure, which DFT may not use (14 atoms): 12 s on 4 vCPUs (Intel Xeon).", "r²SCAN+U+rVV10 single point, 8 runs (14 atoms): from 12 s (18 k-points, light settings) to 48 s (24 k-points, spin-polarised) on 4 vCPUs (Intel Xeon), summing to 3.6 min.", "r²SCAN+U+rVV10 single point, 20 runs (spin-polarised): from 10 s (28 atoms, 6 k-points, light settings) to 62 s (28 atoms, 48 k-points) on 16 vCPUs (Intel Xeon), summing to 6.8 min.", "r²SCAN+U+rVV10 search for the lowest filling of the orbitals (14 atoms, 6 k-points, spin-polarised, light settings): 4.6 min on 4 vCPUs (Intel Xeon).", "r²SCAN+U+rVV10 search for the lowest filling of the orbitals (28 atoms, 6 k-points, spin-polarised, light settings): 30 s on 16 vCPUs (Intel Xeon).", "r²SCAN+U+rVV10 relaxation, 2 runs (14 atoms, 24 k-points, spin-polarised): 16 s (2 steps) and 24 s (7 steps) on 16 vCPUs (Intel Xeon).", "r²SCAN+U+rVV10 single point with band energies, 2 runs (28 atoms, 48 k-points, spin-polarised): 49 s (bands at 21 k-points) and 2.1 min (bands at 59 k-points) on 16 vCPUs.", "Together these used 3.5 vCPU-hours."]}}